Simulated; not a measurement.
{"formula": "CrPd6Pt2", "space_group": "P-1", "property": "magnetic ground state among collinear orders", "method": {"name": "r²SCAN", "program": "dft", "known_error": "On metals of V to Ni other than oxides and halides in our tests, it told rightly whether a magnet has a net moment or is an antiferromagnet in 82 of 96, made strong magnets' net moments 14% too large on average, and gave moments to 13 of 22 that have no magnetic order. Its competing phases and elements may have used any of our builds. Put on one zero, their energies agreed within 0.13 meV per atom in nine of ten, but about one magnetic run in fifty ended in another state."}, "notes": ["The moments are spins alone, and a site's is that within a sphere whose radius is about 0.4 of its atom's shortest bond.", "A label such as Pd1 counts that element's sites, in the structure's order.", "The values with spin–orbit coupling rest on a further run, with no atom moved and the spins started along c. All the others leave it out.", "r²SCAN puts the magnetic metals Cr, Fe and Co too low in energy beside many of their compounds, so one that has been made can seem unstable, most of all where that element is among its competing phases.", "Plain r²SCAN's moments in the antiferromagnetic metals that we tested were about right where the measured ones are large, but 1 to 2 μB too high where those are about 2 μB or less. Plain r²SCAN also gives moments, small or large, to many metals that have no magnetic order."], "caution": "Some of these results are doubtful; see the notes after them.", "structure": {"cell": {"a": 4.773, "b": 4.761, "c": 6.204, "alpha": 75.05, "beta": 83.01, "gamma": 80.12}, "sites": [["Cr", "1a", 0, 0, 0], ["Pd", "2i", 0.1106, 0.5567, 0.7787], ["Pd", "2i", 0.2232, 0.1116, 0.5551], ["Pd", "2i", 0.33, 0.6681, 0.3287], ["Pt", "2i", 0.4456, 0.219, 0.1072]], "relaxed_in": "r²SCAN", "starting_structure": "a calculated one from the Alexandria database"}, "values": {"magnetic_order": "antiferromagnetic", "kind_of_order_is_decided_in_this_method": true, "net_moment_μB_per_formula_unit": 0.0, "site_moments_μB": {"Cr": [3.14, -3.14], "Pd1": [0.06, -0.06], "Pt": [0.04, -0.04]}, "with_spin_orbit": {"sizes_of_spin_moments_μB": {"Cr": 3.16}}, "without_it_on_the_same_k_points": {"sizes_of_spin_moments_μB": {"Cr": 3.15}}, "list_of_orders": [{"order": "the ground state's order (spins opposed in all of the Cr–Cr pairs at 4.77 Å, none at 6.21 Å and all at 6.78 Å)", "energy_meV_per_magnetic_atom": -18.0}, {"order": "parallel spins", "energy_meV_per_magnetic_atom": 0}, {"order": "spins opposed in all of the Cr–Cr pairs at 4.77 Å, all at 6.21 Å and none at 6.78 Å", "energy_meV_per_magnetic_atom": 1.9}, {"order": "spins opposed in half of the Cr–Cr pairs at 4.77 Å, none at 6.21 Å and all at 6.78 Å", "energy_meV_per_magnetic_atom": 12.7}]}, "ground_state": {"method": "r²SCAN", "program": "dft", "energy_above_hull_meV_per_atom": 21}, "notes_on_the_results": {"notes": ["By their coarse meshes of k-points, the list's energies can be several meV off.", "Spins are opposed in all of the Cr–Cr pairs at 4.77 Å and in none at 6.14 Å. The spins form alternating (110) layers, 3.5 Å apart.", "This is the lowest state found from eight collinear starts. The list's distances and energies, per Cr, are from rougher runs with fewer k-points, on the structure relaxed from parallel spins. With the two compared states relaxed and with the full k-points, this state lies 18.1 meV per Cr below parallel spins. The list leaves out further states, from +14.1 up."]}}